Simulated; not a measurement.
{"material": "amorphous Zr₀.₆Ga₀.₄O₁.₈ on 4H-SiC", "family": "amorphous insulators on GaN and silicon carbide", "design": {"channel": "4H-SiC", "host": "Zr", "guest": "Ga", "share": 0.4, "nitrogen": 0}, "what": "one cell of amorphous Zr₀.₆Ga₀.₄O₁.₈", "formula": "Ga16Zr24O72", "method": "Quenched from the melt with the learned potential PET-MAD, which also gave the vibrations, and relaxed with its cell in r²SCAN (our DFT code). The gap with vibrations is from one snapshot, so its difference from the gap at rest is noisy. A gap is at Γ. It passes over one filled level for every 20 anions, and up to as many empty ones that are spread over fewer than ten atoms. The optical permittivity is from r²SCAN in VASP.", "check_against_measurements": {"summary": "Barriers for holes were compared with 18 photoemission values from three groups, mostly of simple oxides on GaN. A change of insulator within one group's values was 0.63 eV off, against 1.03 eV for predicting no change, but among the metal oxides alone it was hardly better than predicting no change. Barriers for electrons failed the same check (1.6 eV off, no better than no change), and oxynitrides, the interface's own dipole and the other properties are unchecked.", "properties": {"barrier for holes": {"bar": "missed, with an error in a change of 0.63 eV, where 0.5 was allowed and predicting no change gives 1.03", "least_change_taken_as_resolved": "0.65 eV"}}, "failed": {"barrier for electrons": "an error in a change of 1.63 eV, against a bar of 0.50 and 1.60 for predicting no change"}}, "known_limit": "Against 12 measured cases on GaN and SiC, ten of this method's conduction edges were within about 0.8 eV, as often high as low. MgO's was about 3 eV too low, and that of an oxide of Al and Ti 1.5 eV too high. So a change in the barrier for electrons between insulators was no better than predicting none.", "caveats": ["By our own rule, a cell is partly crystallised if its cations' strongest Bragg peak is over half a perfect crystal's. Glassy ones have 0.15 to 0.4 of it, and some lie between.", "The hybrid's gaps of these glasses can miss those of real films by about 2 eV either way. Silica's is 9.9 eV against a measured 8.9 (Afanas'ev and Stesmans, 2000), and MgO's barriers on GaN are 2.3 eV for holes and 0.1 for electrons, against a measured 1.2 and 2.8 (Supardan and colleagues, 2019)."], "quench_ps": 14.4, "partly_crystallised": false, "density_g_cm3": 4.899, "optical_permittivity_zz": 3.985, "gap_ev": {"r2scan": 3.974, "hse06": 5.08, "dielectric_dependent_pbe0": 5.841, "dielectric_dependent_pbe0_with_vibrations": 5.628}, "cations": {"Ga": {"anions_around": 4.5, "median_bond_angstrom": 1.873}, "Zr": {"anions_around": 6.292, "median_bond_angstrom": 2.123}}, "largest_force_left_ev_angstrom": 0.046, "structure_from_learned_potential": {"lattice_angstrom": [[11.538, 0.0, 0.0], [0.0, 11.538, 0.0], [0.0, 0.0, 11.538]], "sites_fractional": [["O", 0.6076, 0.3436, 0.7572], ["O", 0.0591, 0.0079, 0.2419], ["O", 0.9357, 0.8289, 0.1104], ["Zr", 0.0438, 0.1215, 0.4912], ["Ga", 0.1938, 0.0855, 0.2889], ["O", 0.3417, 0.1616, 0.739], ["O", 0.1336, 0.2244, 0.3431], ["Zr", 0.3727, 0.9402, 0.108], ["Ga", 0.6568, 0.5106, 0.3998], ["O", 0.9823, 0.1121, 0.0488], ["Ga", 0.1207, 0.4359, 0.8977], ["O", 0.7439, 0.5254, 0.7265], ["O", 0.1701, 0.5574, 0.2627], ["Ga", 0.9822, 0.8549, 0.2652], ["Ga", 0.8338, 0.416, 0.8093], ["Ga", 0.8995, 0.3577, 0.3384], ["Zr", 0.0364, 0.8717, 0.7233], ["O", 0.1765, 0.4716, 0.7257], ["Zr", 0.8702, 0.43, 0.0832], ["O", 0.2564, 0.3308, 0.5235], ["O", 0.3074, 0.6631, 0.7888], ["O", 0.9183, 0.1981, 0.3853], ["Zr", 0.2912, 0.5985, 0.623], ["Zr", 0.3172, 0.6859, 0.9537], ["O", 0.3527, 0.3335, 0.3262], ["O", 0.8838, 0.0841, 0.5768], ["O", 0.8836, 0.9568, 0.3538], ["Ga", 0.9085, 0.0211, 0.9406], ["O", 0.7654, 0.0423, 0.1637], ["O", 0.4049, 0.5725, 0.2275], ["O", 0.843, 0.3191, 0.68], ["O", 0.4653, 0.6449, 0.6206], ["O", 0.6918, 0.1023, 0.7289], ["O", 0.5918, 0.3861, 0.09], ["O", 0.6514, 0.6117, 0.2774], ["Zr", 0.4575, 0.4064, 0.1929], ["Zr", 0.9076, 0.1103, 0.2245], ["O", 0.8689, 0.5004, 0.2453], ["O", 0.9773, 0.4828, 0.8225], ["O", 0.0238, 0.4415, 0.4076], ["O", 0.2825, 0.7651, 0.5071], ["Ga", 0.7761, 0.4317, 0.5862], ["O", 0.0199, 0.3601, 0.0111], ["O", 0.4994, 0.9942, 0.7611], ["O", 0.986, 0.5762, 0.0576], ["O", 0.096, 0.2058, 0.625], ["Zr", 0.3309, 0.9929, 0.8215], ["Zr", 0.5486, 0.5086, 0.7123], ["O", 0.4939, 0.2241, 0.5625], ["O", 0.2249, 0.5165, 0.9895], ["Zr", 0.9713, 0.7382, 0.975], ["O", 0.1176, 0.6182, 0.5554], ["O", 0.7734, 0.3584, 0.9401], ["O", 0.1516, 0.7243, 0.0215], ["O", 0.6654, 0.9019, 0.5384], ["Ga", 0.1365, 0.5828, 0.1098], ["Ga", 0.8376, 0.1618, 0.7059], ["O", 0.9381, 0.1404, 0.83], ["Ga", 0.0347, 0.2178, 0.9411], ["O", 0.344, 0.8594, 0.9435], ["O", 0.1029, 0.7764, 0.3582], ["Zr", 0.2324, 0.2897, 0.6916], ["O", 0.6045, 0.4486, 0.5535], ["O", 0.3, 0.0755, 0.9693], ["O", 0.7815, 0.4113, 0.4315], ["O", 0.8174, 0.7104, 0.8759], ["O", 0.3598, 0.3029, 0.0978], ["O", 0.906, 0.5462, 0.5889], ["O", 0.0028, 0.9021, 0.8921], ["O", 0.7614, 0.5734, 0.0565], ["Zr", 0.9841, 0.6222, 0.4309], ["Zr", 0.6665, 0.9234, 0.7815], ["Zr", 0.5294, 0.1843, 0.7264], ["Zr", 0.8152, 0.694, 0.6862], ["O", 0.4804, 0.6744, 0.0317], ["O", 0.3282, 0.7837, 0.1978], ["Ga", 0.1697, 0.8725, 0.4745], ["Zr", 0.4415, 0.3648, 0.4846], ["O", 0.7582, 0.9864, 0.9279], ["Ga", 0.6044, 0.365, 0.9336], ["O", 0.1554, 0.2805, 0.8567], ["Ga", 0.0394, 0.5528, 0.6863], ["O", 0.3925, 0.4346, 0.6647], ["O", 0.5109, 0.0514, 0.05], ["O", 0.3169, 0.5324, 0.451], ["Ga", 0.7902, 0.6464, 0.203], ["Zr", 0.5205, 0.714, 0.205], ["O", 0.5044, 0.2381, 0.9021], ["Zr", 0.6518, 0.9481, 0.0771], ["O", 0.5523, 0.4011, 0.3468], ["O", 0.8419, 0.8845, 0.7078], ["O", 0.6969, 0.6453, 0.5081], ["O", 0.6477, 0.7499, 0.7164], ["O", 0.1996, 0.9223, 0.7361], ["O", 0.3186, 0.062, 0.2075], ["O", 0.4751, 0.733, 0.3822], ["Zr", 0.2961, 0.6775, 0.3404], ["O", 0.011, 0.7037, 0.7562], ["O", 0.1987, 0.0253, 0.4391], ["O", 0.904, 0.756, 0.5374], ["Zr", 0.5696, 0.7533, 0.5286], ["Zr", 0.1957, 0.3887, 0.3725], ["Ga", 0.412, 0.182, 0.0183], ["O", 0.5737, 0.5293, 0.8857], ["O", 0.8769, 0.2856, 0.1902], ["O", 0.6879, 0.7658, 0.1202], ["Zr", 0.8366, 0.9229, 0.5167], ["O", 0.5226, 0.8905, 0.1901], ["O", 0.0403, 0.9372, 0.556], ["O", 0.8956, 0.7151, 0.3045], ["O", 0.6028, 0.8447, 0.9254], ["Zr", 0.6543, 0.6751, 0.9559]]}, "structure_after_r2scan": {"lattice_angstrom": [[11.424, 0.02, -0.45], [0.02, 11.373, -0.199], [-0.45, -0.199, 11.649]], "sites_fractional": [["O", 0.612, 0.336, 0.7674], ["O", 0.0626, 0.9895, 0.2129], ["O", 0.9255, 0.7871, 0.1328], ["Zr", 0.0268, 0.1103, 0.49], ["Ga", 0.1889, 0.0725, 0.289], ["O", 0.3386, 0.1565, 0.7325], ["O", 0.113, 0.2149, 0.3108], ["Zr", 0.3663, 0.9469, 0.1141], ["Ga", 0.6543, 0.5238, 0.3953], ["O", 0.9864, 0.1242, 0.0487], ["Ga", 0.1207, 0.4284, 0.9027], ["O", 0.7473, 0.5229, 0.7294], ["O", 0.1768, 0.5443, 0.2492], ["Ga", 0.987, 0.8592, 0.2715], ["Ga", 0.8353, 0.4078, 0.8111], ["Ga", 0.9052, 0.3682, 0.3492], ["Zr", 0.0241, 0.8634, 0.7244], ["O", 0.1796, 0.4684, 0.705], ["Zr", 0.8868, 0.4435, 0.0878], ["O", 0.256, 0.3096, 0.5081], ["O", 0.3091, 0.6641, 0.7818], ["O", 0.9117, 0.21, 0.3895], ["Zr", 0.2896, 0.5937, 0.6164], ["Zr", 0.3181, 0.6873, 0.9453], ["O", 0.3511, 0.3261, 0.3169], ["O", 0.8728, 0.0719, 0.5682], ["O", 0.919, 0.986, 0.362], ["Ga", 0.9118, 0.0249, 0.9399], ["O", 0.777, 0.0501, 0.1684], ["O", 0.399, 0.5755, 0.2141], ["O", 0.8358, 0.3095, 0.6791], ["O", 0.467, 0.6356, 0.6212], ["O", 0.6916, 0.0966, 0.7313], ["O", 0.5843, 0.3909, 0.0899], ["O", 0.6589, 0.6202, 0.2732], ["Zr", 0.4521, 0.4077, 0.1887], ["Zr", 0.9247, 0.1239, 0.2232], ["O", 0.9024, 0.5495, 0.2652], ["O", 0.9846, 0.4705, 0.8141], ["O", 0.0364, 0.4476, 0.4174], ["O", 0.2946, 0.7652, 0.5063], ["Ga", 0.7758, 0.4244, 0.5814], ["O", 0.0297, 0.3557, 0.0117], ["O", 0.4983, 0.9909, 0.7629], ["O", 0.0003, 0.5709, 0.0432], ["O", 0.0857, 0.2073, 0.6211], ["Zr", 0.3288, 0.9917, 0.8224], ["Zr", 0.5525, 0.4994, 0.7104], ["O", 0.495, 0.2114, 0.5588], ["O", 0.2353, 0.5188, 0.9793], ["Zr", 0.9699, 0.7366, 0.9764], ["O", 0.112, 0.6389, 0.5674], ["O", 0.7817, 0.3695, 0.9471], ["O", 0.1562, 0.7275, 0.0189], ["O", 0.6658, 0.892, 0.5048], ["Ga", 0.1548, 0.5849, 0.101], ["Ga", 0.8364, 0.1494, 0.6989], ["O", 0.9459, 0.1305, 0.8252], ["Ga", 0.0538, 0.2112, 0.939], ["O", 0.3449, 0.8625, 0.9467], ["O", 0.1002, 0.7634, 0.3612], ["Zr", 0.2295, 0.2899, 0.6801], ["O", 0.608, 0.4318, 0.5589], ["O", 0.287, 0.0804, 0.964], ["O", 0.781, 0.4228, 0.4235], ["O", 0.8074, 0.7157, 0.8806], ["O", 0.3469, 0.3062, 0.088], ["O", 0.9024, 0.5404, 0.5888], ["O", 0.0016, 0.8969, 0.9019], ["O", 0.7709, 0.5816, 0.0675], ["Zr", 0.9749, 0.6277, 0.4347], ["Zr", 0.6685, 0.9254, 0.7922], ["Zr", 0.5253, 0.1784, 0.725], ["Zr", 0.8077, 0.6904, 0.6904], ["O", 0.4814, 0.6748, 0.0336], ["O", 0.3249, 0.7911, 0.2043], ["Ga", 0.1696, 0.865, 0.4861], ["Zr", 0.442, 0.3535, 0.4808], ["O", 0.7599, 0.992, 0.9417], ["Ga", 0.607, 0.3662, 0.9373], ["O", 0.1626, 0.279, 0.8508], ["Ga", 0.0396, 0.5516, 0.687], ["O", 0.3935, 0.4238, 0.6568], ["O", 0.5034, 0.0577, 0.0558], ["O", 0.3071, 0.5259, 0.4463], ["Ga", 0.8008, 0.6761, 0.2113], ["Zr", 0.5192, 0.7198, 0.2074], ["O", 0.503, 0.2363, 0.9015], ["Zr", 0.6493, 0.9558, 0.0822], ["O", 0.5434, 0.4145, 0.3502], ["O", 0.8383, 0.8891, 0.7117], ["O", 0.6874, 0.6418, 0.5162], ["O", 0.6441, 0.7631, 0.7074], ["O", 0.1916, 0.9159, 0.7427], ["O", 0.3183, 0.0668, 0.2189], ["O", 0.4745, 0.7183, 0.3798], ["Zr", 0.2949, 0.6729, 0.3346], ["O", 0.0016, 0.6962, 0.7722], ["O", 0.1829, 0.0185, 0.4371], ["O", 0.907, 0.7524, 0.5622], ["Zr", 0.5582, 0.7556, 0.5329], ["Zr", 0.1925, 0.3763, 0.3582], ["Ga", 0.4065, 0.1883, 0.0084], ["O", 0.5771, 0.5317, 0.8842], ["O", 0.8883, 0.3098, 0.1974], ["O", 0.6855, 0.7773, 0.128], ["Zr", 0.8355, 0.9036, 0.4943], ["O", 0.523, 0.8983, 0.1935], ["O", 0.0407, 0.9274, 0.5605], ["O", 0.8663, 0.7641, 0.3487], ["O", 0.6016, 0.847, 0.9299], ["Zr", 0.6536, 0.6775, 0.9667]]}, "run_times": ["r²SCAN and HSE06 on the channel's crystal in our DFT code (8 atoms): 8 s on 16 vCPUs (Intel Xeon).", "melt, quench and vibrations of the glass with PET-MAD, 6 runs (112 atoms): 2,018 to 3,136 s each on 4 vCPUs (AMD EPYC).", "r²SCAN relaxation of the glass in our DFT code, 6 runs (112 atoms): 100 to 1,210 s each on 16 vCPUs (AMD EPYC, Intel Xeon).", "levels of the glass in our DFT code, once with HSE06 and twice with dielectric-dependent PBE0, 6 runs (112 atoms): 332 to 694 s each on 16 vCPUs (AMD EPYC, Intel Xeon).", "melt and quench of the insulator on the channel with PET-MAD, 10 runs (278 atoms): 1,293 to 3,552 s each on 16 vCPUs (AMD EPYC).", "r²SCAN relaxation of the stack in our DFT code, 10 runs (374 atoms): 189 to 308 s each on 16 vCPUs (AMD EPYC, Intel Xeon)."]}